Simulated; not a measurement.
{"formula": "ZnAlON", "space_group": "Pmc2_1", "property": "point defect", "of": {"defect": "Li on Zn's site"}, "method": {"name": "r²SCAN supercell at one k-point, searched from several starting structures in PBEsol, corrected for its size, and set against HSE06's band edges", "program": "VASP 6.6.1, with our DFT code for the band edges and the permittivity, and pydefect 0.10.1 for the correction", "known_error": "Twenty-four acceptors' levels were 0.26 eV from measured ones on average, and mostly too deep, and localised holes were up to 0.8 eV too deep; formation energies were 0.5 eV off for Schottky and Frenkel pairs, nearly all in halides, and a like calculation of neutral oxygen vacancies was 0.8 eV off."}, "notes": ["Charges from +1 to −1 were calculated, in a supercell of 64 atoms whose images lie 9.8 Å apart. There, at one mean-value k-point, away from Γ, VASP relaxed nine defect structures with PBEsol, and then, with r²SCAN, the best at each charge that the defect held. A relaxation stops, often at its first step in the second functional, once it is predicted to gain under 4 meV more in the first or 8 meV in the second, and that gain is counted. One that runs out of steps may have up to 50 meV left. The size correction (after Kumagai and Oba) uses a static permittivity of 8.4 to 10.0 by axis.", "The remaining notes are on the crystal's structure and ground state.", "The gap of an oxide of Zn, Cd, In or tetravalent Sn in r²SCAN is often half the real one."], "caution": "Some of these results are doubtful; see the notes after them.", "values": {"host_band_gap_eV": 3.44, "stable_charges": [0, -1], "further_charges_may_be_stable": true, "transition_levels": [{"charges": "0/-1", "above_valence_band_eV": 1.28, "below_conduction_band_eV": 2.17, "kind": "hole localised at the defect"}], "formation_energy_with_fermi_level_at_valence_band_top_eV": {"0": 2.18, "-1": 3.46}, "formation_energy_with_fermi_level_in_mid_gap_eV": 1.74, "growth_for_these_energies": {"chemical_potentials_from_elements_at_0_K_eV": {"Li": -1.73, "Zn": 0.0}, "in_equilibrium_with": ["elemental Zn", "solid AlN from the Materials Project", "solid ZnAl₂O₄ from the Materials Project", "solid LiAlO₂ from the Materials Project"]}, "unpaired_electrons": {"0": 1, "-1": 0}, "capture_of_a_carrier": {"charge_before": 0, "captures": "electron", "zero_phonon_line_eV": 2.17, "relaxation_energy_eV": 0.85, "mean_phonon_energy_meV": 67, "huang_rhys_factor": 12.7, "classical_barrier_to_nonradiative_capture_eV": 0.51, "emission_peak_if_radiative_eV": 1.32, "emission_width_at_300_K_eV": 0.6}}, "structure": {"cell": {"a": 3.146, "b": 5.514, "c": 5.084}, "sites": [["Zn", "2a", 0, 0.1504, 0], ["Al", "2b", 0.5, 0.3352, 0.4872], ["O", "2b", 0.5, 0.3609, 0.8456], ["N", "2a", 0, 0.1899, 0.3849]], "relaxed_in": "r²SCAN", "starting_structure": "a calculated one from the Open Quantum Materials Database"}, "ground_state": {"method": "r²SCAN", "program": "our DFT code", "energy_above_hull_meV_per_atom": 0, "magnetic_order": "none"}, "notes_on_the_results": {"notes": ["Aligned by the mean electrostatic potential, HSE06's valence-band top lies 0.74 eV below r²SCAN's, and its conduction-band bottom 0.20 eV above r²SCAN's, whose gap is 2.50 eV with the supercell's settings. Unless it is said below, a deep level stays put while those edges move, so its depth changes by that edge's shift.", "At the level (0/−1) the hole is localised on a single N (one with 2 Al, 1 Li and 1 Zn neighbours). Its energy is taken from the orbital that it empties, in the distorted cell with that orbital filled, since r²SCAN would spread it out, and moves with the valence-band top from r²SCAN to HSE06. It isn't known whether the defect can turn positive, since no starting structure put a second hole into the first one's distortion.", "At a charge of −1, it has 2 N at 2.02 Å and 2 O at 2.08 Å, where Zn had 2 N at 1.97 Å and 2 O at 2.11 Å. At a charge of 0 the defect has the localised hole. 65% of its orbital is on one N, with 7% on one Zn and 7% on another N nearby. The first N's 2 bonds to Al, of 1.81 Å, lengthen by 0.07 Å, its bond to Zn, of 1.93 Å, hardly changes, and its bond to Li, of 2.01 Å, lengthens by 0.37 Å. The N moves 0.21 Å relative to those neighbours.", "By these energies the crystal can't form from N₂ and O₂ at 1000 K and 1 bar (−1.03 eV for N and −1.10 eV for O), so the growth that needs the least of those gases is taken, whether or not it is the best.", "At a charge of 0 the defect can capture an electron from the conduction-band bottom, which frees 2.17 eV. The atoms then move, by 1.5 amu^½ Å in mass-weighted distance, and give 0.85 eV to phonons, so the emission peaks at 1.32 eV. Of that relaxation, 0.25 eV is the correction for the cell's size, mostly for the ions' polarisation beyond it. The motion and its forces are only those within the cell. By the forces that set off that motion, the phonons' mean energy is 67 meV, and so the Huang–Rhys factor is 13. That makes the band 0.56 eV wide at half its height in the cold, and 0.60 eV at 300 K. The two states' parabolas cross 0.51 eV up, which is the classical barrier to capture without light. Any error in HSE06's gap passes into these energies. Stiff modes rule the phonons' mean energy, so the Huang–Rhys factor is a lower bound. In our tests in GaN, this method's emission peaks were 0.15 to 0.9 eV too low.", "Only the nearest neighbours are listed, so longer bonds may be left out. HSE06 often makes so wide a gap too narrow, by a few tenths of an eV or, in the widest, by over 2 eV, so levels may lie further from one edge or both than is given, and one just inside the true gap may be missed. The edges' error also passes into the formation energies of charged states, and of those with a shallow or localised carrier."]}, "run_times": {"this_property": ["Our DFT code, r²SCAN single point (8 atoms, 108 k-points): 6 s on 4 vCPUs (AMD EPYC).", "Our DFT code, HSE06 single point with band energies (8 atoms, 108 k-points, bands at 4 k-points): 34 s on 16 vCPUs (AMD EPYC).", "Our DFT code, r²SCAN single point with band energies (8 atoms, 250 k-points, bands at 4 k-points): 9 s on 4 vCPUs (AMD EPYC).", "Our DFT code, r²SCAN DFPT Γ-point phonons, permittivity and Born charges with their ground state (8 atoms, 168 k-points, further k-points of its own for the field's response): 18 s on 16 vCPUs (AMD EPYC).", "pydefect, finite-size charge corrections, 14 runs: 2 to 3 s each on 4 vCPUs (AMD EPYC), summing to 36 s.", "Its runs, timed or not, include those on the perfect crystal, and any on an element, but not those behind its hull of competing phases."]}}